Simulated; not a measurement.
{"formula": "Ba2Sr2As2O", "space_group": "I4/mmm", "property": "phonon spectrum", "method": {"name": "harmonic phonons by finite displacements in r²SCAN+rVV10", "program": "The DFT code for the forces and phonopy 4.13 for the interpolation, with our own scripts for the force constants and sums", "known_error": "In our tests of r²SCAN on insulators without moments, the highest optical frequency at Γ, without any longitudinal shift, was typically 1.3% from the measured one (91 crystals) and the entropy at 298 K 1.2% (62), with nine in ten within about 6 and 4%, but one soft polar mode was 30% too low."}, "notes": ["The force constants are from frozen waves at 4 distinct wavevectors, on a superlattice that is at least 9 Å across.", "The LO–TO splitting is from Born charges and ε∞ found by perturbation theory with r²SCAN.", "The optical frequencies at Γ are without the shift of the longitudinal modes.", "On a superlattice under 10 Å across the displacements may be off by 5% or more, since it has few of the long waves on which they rest.", "The sums over the modes are given whether or not the crystal survives to each temperature, and leave out anharmonicity and thermal expansion.", "An instability between the calculated wavevectors could be missed, as could a weak one to a uniform strain.", "The Debye temperature is that of a Debye spectrum with the same mean frequency, and can lie far from the usual one, which rests on the sound waves.", "The dispersion's lines are in the reciprocal axes of the conventional cell, and run from Γ up to the wave that doubles the primitive cell. A point with * is interpolated, which is least sure for the lowest branches, and can make a real mode imaginary. At ζ = 0 the longitudinal modes have their shift for that direction. On a superlattice under 10 Å across, a low mode with * can be off by half or more, as one was in our test of HfVGe.", "Wavevectors q are in the reciprocal axes of the conventional cell."], "caution": "The crystal's structure or ground state is in some doubt; see the notes after the results.", "structure": {"cell": {"a": 4.904, "c": 17.041}, "sites": [["Ba", "4e", 0, 0, 0.1717], ["Sr", "4c", 0, 0.5, 0], ["As", "4e", 0, 0, 0.3691], ["O", "2a", 0, 0, 0]], "relaxed_in": "r²SCAN+rVV10", "starting_structure": "a calculated one, made by putting other elements into a structure from the Materials Project or the Crystallography Open Database and relaxing it with the learned potential PET-OMat"}, "values": {"has_imaginary_modes": false, "highest_frequency_cm-1": 422, "optical_frequencies_at_gamma_cm-1": [62, 62, 67, 67, 80, 82, 98, 98, 100, 103, 103, 132, 147, 161, 161, 212, 328, 328], "highest_longitudinal_frequency_at_gamma_cm-1": 362, "frequencies_at_zone_boundary_cm-1": {"q = (0, 0, 1)": [33, 33, 48, 48, 70, 75, 75, 79, 80, 95, 95, 104, 104, 107, 131, 161, 161, 169, 254, 329, 329], "q = (1/2, 1/2, 0)": [39, 41, 62, 63, 77, 78, 87, 101, 108, 112, 112, 115, 115, 116, 129, 130, 167, 190, 233, 414, 415], "q = (1/2, 0, 1/2)": [55, 57, 57, 62, 78, 79, 87, 88, 101, 117, 117, 119, 124, 129, 132, 138, 140, 190, 198, 335, 422]}, "dispersion_cm-1": {"(ζ, 0, 0)": {"ζ = 0": [0, 0, 0, 62, 67, 67, 69, 80, 82, 98, 98, 100, 103, 132, 146, 147, 161, 169, 212, 328, 362], "ζ = 1/4*": [39, 40, 58, 63, 67, 73, 77, 79, 99, 99, 102, 108, 113, 132, 138, 153, 155, 180, 201, 331, 393], "ζ = 1/2*": [48, 57, 62, 68, 70, 79, 88, 91, 101, 110, 117, 123, 124, 130, 133, 138, 140, 190, 199, 335, 422], "ζ = 3/4*": [40, 53, 54, 62, 70, 78, 79, 82, 95, 98, 99, 108, 121, 123, 130, 153, 154, 180, 215, 332, 385], "ζ = 1": [33, 33, 48, 48, 70, 75, 75, 79, 80, 95, 95, 104, 104, 107, 131, 161, 161, 169, 254, 329, 329]}, "(ζ, ζ, 0)": {"ζ = 0": [0, 0, 0, 62, 67, 67, 69, 80, 82, 98, 98, 100, 103, 132, 146, 147, 161, 169, 212, 328, 362], "ζ = 1/8*": [29, 32, 49, 61, 64, 66, 77, 85, 86, 103, 103, 104, 105, 131, 140, 152, 158, 175, 206, 340, 372], "ζ = 1/4*": [49, 54, 58, 63, 64, 70, 88, 91, 96, 106, 110, 112, 115, 129, 133, 148, 155, 195, 198, 370, 392], "ζ = 3/8*": [46, 50, 63, 63, 71, 76, 88, 99, 105, 108, 114, 114, 118, 121, 130, 137, 162, 190, 223, 401, 409], "ζ = 1/2": [39, 41, 62, 63, 77, 78, 87, 101, 108, 112, 112, 115, 115, 116, 129, 130, 167, 190, 233, 414, 415]}, "(0, 0, ζ)": {"ζ = 0": [0, 0, 0, 62, 62, 67, 67, 80, 98, 98, 100, 103, 103, 113, 147, 161, 161, 164, 258, 328, 328], "ζ = 1/4*": [11, 11, 21, 60, 60, 69, 69, 80, 98, 98, 99, 103, 103, 112, 144, 161, 161, 165, 257, 328, 328], "ζ = 1/2*": [21, 21, 40, 55, 55, 72, 72, 80, 96, 97, 97, 103, 103, 109, 139, 161, 161, 167, 256, 328, 328], "ζ = 3/4*": [29, 29, 50, 50, 58, 74, 74, 80, 88, 96, 96, 104, 104, 107, 133, 161, 161, 168, 254, 329, 329], "ζ = 1": [33, 33, 48, 48, 70, 75, 75, 79, 80, 95, 95, 104, 104, 107, 131, 161, 161, 169, 254, 329, 329]}}, "density_of_states": {"bin_width_cm-1": 25, "percent_of_modes": [0, 6, 18, 16, 22, 13, 6, 5, 3, 1, 0, 0, 0, 3, 2, 2, 3]}, "mean_frequency_cm-1": 133, "mean_frequency_by_element_cm-1": {"Ba": 75, "Sr": 125, "As": 113, "O": 302}, "debye_temperature_of_the_mean_frequency_K": 255, "widest_gap_cm-1": 70, "branch_groups": [{"branches": 19, "range_cm-1": [0, 258], "kinetic_energy_percent": {"Ba": 32, "As": 32, "Sr": 31}}, {"branches": 2, "range_cm-1": [328, 422], "kinetic_energy_percent": {"O": 95}}], "zero_point_energy_meV_per_atom": 24.7, "vibrational_free_energy_meV_per_atom": {"50 K": 24, "100 K": 17, "200 K": -9, "298 K": -46, "600 K": -204, "1000 K": -473}, "vibrational_entropy_J_per_K_mol_atoms": {"50 K": 6.7, "100 K": 17.3, "200 K": 31.8, "298 K": 41.1, "600 K": 58.1, "1000 K": 70.7}, "isochoric_heat_capacity_J_per_K_mol_atoms": {"50 K": 11.5, "100 K": 18.6, "200 K": 22.7, "298 K": 23.8, "600 K": 24.6, "1000 K": 24.8}, "isochoric_specific_heat_at_298_K_J_per_g_K": 0.271, "mean_on_site_force_constant_N_per_m": {"Ba": 53, "Sr": 97, "As": 60, "O": 97}, "rms_displacement_along_one_axis_at_298_K_Å": {"Ba": 0.115, "Sr": 0.103, "As": 0.1, "O": 0.113}, "rms_displacement_along_one_axis_at_0_K_Å": {"Ba": 0.043, "Sr": 0.044, "As": 0.046, "O": 0.067}, "rms_displacement_by_axis_at_298_K_Å": {"Ba": {"c": 0.104, "perpendicular to c": 0.121}, "Sr": {"c": 0.12, "perpendicular to c": 0.094}, "As": {"c": 0.092, "perpendicular to c": 0.104}, "O": {"c": 0.16, "perpendicular to c": 0.081}}}, "ground_state": {"method": "r²SCAN+rVV10", "program": "dft", "energy_above_hull_meV_per_atom": 0, "magnetic_order": "none"}, "notes_on_the_results": {"notes": ["The zone's boundary is listed only where a wave doubles the cell. The softest mode there has 42% of its kinetic energy on Sr, 31% on As and 24% on Ba, and moves the atoms mostly perpendicular to c.", "The remaining notes are on the crystal's structure and ground state.", "At its size, the gap in r²SCAN+rVV10 is typically 20 to 40% too narrow, by our tests, and can be under half the real one."]}, "run_times": {"this_property": ["r²SCAN+rVV10 single point (7 atoms, 288 k-points): 16 s on 4 vCPUs (AMD EPYC).", "r²SCAN+rVV10 single point, 24 runs: from 13 s (7 atoms, 288 k-points) to 31 s (14 atoms, 144 k-points) on 16 vCPUs (AMD EPYC), summing to 9.1 min.", "r²SCAN DFPT permittivity and Born charges with their ground state (7 atoms, 147 k-points, 588-point k-mesh for the density and further k-points of its own for the field's response): 43 s on 16 vCPUs (AMD EPYC).", "phonopy, phonon spectrum and thermal properties from given force constants (7 atoms): 2 s on 4 vCPUs (AMD EPYC).", "phonopy, phonon density of states from given force constants (7 atoms): 2 s on 4 vCPUs (AMD EPYC).", "phonopy, phonon dispersion from given force constants (7 atoms): 2 s on 4 vCPUs (AMD EPYC).", "Together these used 2.6 vCPU-hours."]}}